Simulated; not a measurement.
{"material": "amorphous TeO₂", "defect": "Ti in place of Te", "method": "These results are calculated by density functional theory, in the hybrid HSE06 unless a key names another functional. The film is modelled by 6 periodic cells, with no surface, which were chosen from 8 for a low energy and a wide gap. First the learned potential PET-MAD-S 1.6 quenched them from the melt at about 50 K/ps, with springs to keep hot anions from pairing. r²SCAN then aged each by keeping whichever of over 100 local disturbances lowered it, and r²SCAN+rVV10 relaxed it to zero stress. Plain r²SCAN then relaxed its atoms once more. Each site is a random Te atom of a cell. The film only relaxes about the defect, and isn't melted or annealed with it, so an impurity that was there during growth may be bonded otherwise. Our plane-wave PAW DFT code relaxed each charge at fixed volume and spin, first in r²SCAN (500 eV) from distorted starts and from the neighbouring charges' structures, and then in HSE06 (450 eV) from the best of those, at Γ. Spin–orbit coupling and zero-point motion are left out. Charged cells have Kumagai and Oba's correction, and vertical levels that of Gake et al., both in our own code, with the film's dielectric constants from perturbation theory in r²SCAN, at Γ in one to three of its cells.", "known_error": "In our tests, mostly on vacancies, H and main-group guests in oxides and nitrides, a site's thermodynamic level in HSE06 moved by 0.05 eV in VASP at the same structures (root mean square), by 0.2 in a cell four times as large, and by 0.2 with 60% more starts, which moved a mean of six sites by 0.1. Most hardly moved, and a few by 1 eV or more. Those starts moved HSE06's vertical levels by 0.4 eV, and formation energies in both HSE06 and r²SCAN by 0.2, apart from two sites in Si₃N₄. Where we compared them, HSE06's gaps of such cells lay from about 1.5 eV under measured ones (SiO₂ and AlN) to about 1 over (Nb₂O₅), so whether a level near an edge is in a real film's gap isn't settled.", "check_against_measurements": "In HSE06, eleven vertical levels in amorphous oxides were 0.9 eV from measured absorption, photoemission and detrapping energies (root mean square), which misses our bar of 0.6, though an absorption also has the attraction that these leave out. The error in a change was 1.2 eV, against 2.1 for predicting none. HSE06's thermodynamic levels in two silicate glasses failed against redox potentials in melts: under 80% of pairs were in order, and changes were worse than predicting none. A melt compensates each charge and these cells don't, and the errors follow the defect's charge, by about 1 eV for each unit.", "definitions": "A level is the Fermi level at which two relaxed charges are equal in energy, whatever barrier lies between them. A vertical level keeps the atoms of its first charge, and has no attraction between electron and hole. Each method's edges are its own highest filled and lowest empty levels of the same cell with nothing added. They can be tail states, and they and the film's own traps can lie on the miscoordinated atoms that a fast quench leaves. U is the level at which a charge gains an electron less that at which it loses one. It is given only at sites where every carrier is on or beside the defect, and the spin on the Ti changes in both steps with no bond between anions made or broken, so its mean needn't be the difference of the mean levels. A carrier counts as spread if under about half of it lies in a sphere of 15 atoms' volume. So small a cell can't hold a shallow, hydrogen-like state. A state with no unpaired electron is spin-restricted. Each method has its own state of each charge, which is the lowest that it found, except that one with a spread carrier has to be 0.7 eV lower to count, and one with a carrier trapped elsewhere 0.5 eV. Charges that weren't tried can be lower, as the film itself can trap further carriers. A bond is any contact within 0.45 Å of the covalent radii's sum that no third atom bridges at over 80°. Formation energies have the Fermi level at the method's own valence edge, and exchange atoms with ω-Ti and trigonal Te. They leave out what the glass itself gained, where undoing the defect shows a gain. If the Ti held all the change, its formal valence would be the charge plus 4. An atom's spin or share is that in its Voronoi cell.", "charges_tried": ["+1", "0", "−1", "−2"], "site": "1 of 6", "place_angstrom": [11.19, 6.9, 9.94], "bonds_of_the_Te_that_was_there_in_r2scan": "O at 1.84, O at 1.97, O at 2.03, O at 2.22 Å", "the_host_cells_atoms_by_number_of_bonds_in_r2scan": {"O": {"1": 5, "2": 60, "3": 3}, "Te": {"3": 7, "4": 22, "5": 5}}, "structure_before_relaxing_made_from_the_r2scan_host": {"lattice_angstrom": [[11.894, 0.206, -0.217], [0.2, 11.79, -0.19], [-0.205, -0.193, 11.288]], "positions_angstrom": {"O1": [2.21, 4.46, 8.85], "O2": [6.53, 3.97, 1.9], "O3": [2.12, 2.69, 11.15], "O4": [11.1, 4.99, 8.81], "O5": [1.44, 1.17, 5.72], "O6": [6.13, 6.05, 4.78], "O7": [7.76, 10.68, 8.8], "O8": [3.47, 2.15, 4.01], "O9": [0.58, 11.64, 7.72], "O10": [4.04, 11.65, 2.13], "O11": [8.65, 6.11, 3.17], "O12": [6.96, 3.27, 10.67], "O13": [4.02, 6.39, 2.99], "O14": [11.91, 0.46, 3.12], "O15": [9.44, 11.64, 6.74], "O16": [11.29, 5.14, 3.7], "O17": [0.77, 2.65, 7.85], "O18": [10.37, 1.85, 8.34], "O19": [0.16, 1.11, 0.31], "O20": [1.53, 3.84, 5.08], "O21": [10.09, 8.66, 6.51], "O22": [5.46, 8.02, -0.39], "O23": [8.98, 9.39, 4.26], "O24": [7.73, 1.47, 8.66], "O25": [0.63, 7.56, 5.93], "O26": [10.71, 2.7, 3.74], "O27": [9.39, 2.39, 10.83], "O28": [6.33, 3.64, 8.11], "O29": [0.35, 8.3, 0.06], "O30": [11.64, 10.17, 4.73], "O31": [12.02, 7.44, 8.4], "O32": [8.0, 5.2, 6.69], "O33": [4.45, 2.4, 1.49], "O34": [3.13, 10.97, 8.52], "O35": [6.31, 9.31, 4.56], "O36": [0.74, 5.66, 11.02], "O37": [1.7, 5.24, 2.71], "O38": [11.4, 3.94, 1.26], "O39": [2.45, 9.65, 5.96], "O40": [6.12, 10.71, 0.48], "O41": [1.03, 10.29, 10.0], "O42": [5.08, 10.09, 6.92], "O43": [4.25, 8.02, 4.93], "O44": [8.81, 5.07, 0.49], "O45": [7.54, 7.85, 6.52], "O46": [4.6, 9.09, 2.47], "O47": [10.01, 6.34, 5.62], "O48": [10.79, 3.91, 6.27], "O49": [5.95, 3.59, 5.44], "O50": [4.11, 0.69, 6.38], "O51": [7.52, 6.53, 9.45], "O52": [8.77, 10.65, 0.3], "O53": [3.41, 1.8, 8.74], "O54": [6.19, 1.81, 3.61], "O55": [4.81, 6.1, 9.04], "O56": [1.64, 10.48, 1.33], "O57": [2.61, 7.63, 10.27], "O58": [3.59, 5.32, 0.14], "O59": [3.02, 0.16, 11.17], "O60": [1.59, 7.94, 3.24], "O61": [7.55, 11.6, 4.53], "O62": [8.55, 2.24, 5.02], "O63": [9.66, 8.86, 9.7], "O64": [9.25, 0.77, 2.26], "O65": [7.17, 1.32, 0.73], "O66": [2.77, 7.43, 7.61], "O67": [7.71, 7.5, 0.85], "O68": [11.44, 9.77, 2.12], "Te69": [6.1, 5.13, 6.54], "Te70": [9.26, 6.58, 1.53], "Te71": [10.16, 0.87, 3.9], "Te72": [7.91, 9.32, 10.11], "Te73": [1.35, 8.66, 7.29], "Te74": [10.76, 8.46, 4.71], "Te75": [4.12, 7.83, 9.1], "Te76": [2.84, 1.34, 1.45], "Te77": [12.37, 4.76, 7.45], "Te78": [7.64, 11.56, 1.57], "Te79": [4.21, 9.98, 5.25], "Te80": [1.49, 0.18, 9.62], "Te81": [2.44, 6.72, 0.54], "Te82": [5.63, 7.49, 3.6], "Te83": [6.3, 6.21, 10.78], "Te84": [2.8, 2.44, 5.76], "Te85": [0.64, 3.61, 3.24], "Te86": [5.13, 3.34, 3.06], "Te87": [1.01, 10.26, 3.34], "Te88": [6.88, 1.57, 5.43], "Te89": [11.53, 1.53, 6.77], "Te90": [3.37, 3.54, 10.01], "Te91": [9.76, 4.54, 4.77], "Te92": [4.47, 0.24, 8.17], "Te93": [7.79, 9.93, 5.64], "Te94": [7.96, 3.34, 9.02], "Te95": [9.04, 7.0, 7.18], "Te96": [11.92, 10.37, 0.14], "Te97": [2.41, 6.52, 4.06], "Te98": [9.42, 11.98, 8.54], "Te99": [8.15, 3.11, 1.05], "Te100": [4.36, 10.14, 0.96], "Te101": [11.28, 2.83, 10.88], "Ti102": [11.19, 6.9, 9.94]}}, "gap_in_hse06_ev": 4.0, "gap_in_r2scan_ev": 3.18, "levels": [{"charges": "+1/0", "above_valence_edge_in_hse06_ev": 0.99, "below_conduction_edge_in_hse06_ev": 3.01, "above_valence_edge_in_r2scan_ev": 0.67, "notes_on_hse06": ["Here a carrier lies mainly on the film's atoms beyond the defect's first neighbours at charge +1, in a trap that the film has anyway or that the defect made."]}, {"charges": "0/−1", "above_valence_edge_in_hse06_ev": 3.04, "below_conduction_edge_in_hse06_ev": 0.96, "above_valence_edge_in_r2scan_ev": 2.54, "notes_on_hse06": ["Here a carrier lies mainly on the film's atoms beyond the defect's first neighbours at charge −1, in a trap that the film has anyway or that the defect made."]}, {"charges": "−1/−2", "above_valence_edge_in_hse06_ev": 2.39, "below_conduction_edge_in_hse06_ev": 1.62, "above_valence_edge_in_r2scan_ev": 1.89, "notes_on_hse06": ["Here a carrier lies mainly on the film's atoms beyond the defect's first neighbours at charge −1 and −2, in a trap that the film has anyway or that the defect made."]}, {"charges": "0/−2", "above_valence_edge_in_hse06_ev": 2.71, "below_conduction_edge_in_hse06_ev": 1.29, "above_valence_edge_in_r2scan_ev": 2.22, "notes_on_hse06": ["Here a carrier lies mainly on the film's atoms beyond the defect's first neighbours at charge −2, in a trap that the film has anyway or that the defect made."]}], "states_in_hse06": [{"charge": "+1", "unpaired_electrons": 1, "carriers": "some trapped elsewhere in the film", "lowest_of_the_charges_tried_at_fermi_levels": "below 0.99 eV", "formation_energy_in_r2scan_ev": -7.42, "correction_included_in_hse06_ev": -0.03, "bonds_of_the_added_Ti": "O at 1.68, O at 1.95, O at 1.98, O at 1.99, O at 2.01, O at 2.41 Å", "atoms_with_most_spin": [{"atom": "O19", "spin": 0.25, "from_the_added_atom_angstrom": 5.4, "bonds": "Te at 1.94, Te at 2.17 Å"}, {"atom": "Te80", "spin": 0.23, "from_the_added_atom_angstrom": 5.9, "bonds": "O at 1.96, O at 1.97, O at 2.00, O at 2.07, O at 2.16, O at 2.17 Å"}, {"atom": "O53", "spin": 0.17, "from_the_added_atom_angstrom": 5.7, "bonds": "Te at 1.97, Te at 2.16 Å"}, {"atom": "O59", "spin": 0.1, "from_the_added_atom_angstrom": 6.4, "bonds": "Te at 1.92, Te at 2.07 Å"}], "other_minima": [{"uncorrected_energy_over_this_in_hse06_ev": 0.91, "unpaired_electrons": 1, "carriers": "on or beside the defect"}], "unpaired_electrons_tried_in_either_method": [1], "starts": {"HSE06": 3, "r²SCAN": 16}, "largest_force_ev_per_angstrom": 0.016, "relaxed_positions_of_atoms_that_moved_over_0.15_angstrom": {"O1": [1.58, 4.77, 9.65], "O2": [6.7, 3.75, 2.08], "O3": [2.02, 2.71, 11.35], "O4": [10.85, 5.54, 10.16], "O6": [6.81, 6.29, 4.61], "O7": [7.47, 10.9, 8.65], "O8": [3.36, 2.36, 4.05], "O9": [0.57, 11.79, 7.75], "O11": [8.86, 6.8, 3.03], "O13": [4.45, 6.87, 3.71], "O14": [12.25, 0.34, 2.8], "O15": [8.62, 11.91, 6.44], "O16": [11.0, 5.35, 2.82], "O17": [0.45, 2.92, 7.44], "O18": [10.12, 1.89, 7.78], "O19": [0.11, 1.02, -0.48], "O20": [0.94, 4.22, 5.01], "O21": [10.46, 9.04, 6.69], "O22": [5.59, 7.68, -0.37], "O23": [9.61, 10.33, 4.5], "O24": [7.53, 1.76, 8.6], "O25": [0.61, 7.24, 5.95], "O26": [10.98, 2.69, 3.54], "O27": [9.41, 2.47, 10.47], "O28": [6.12, 3.76, 8.19], "O29": [0.05, 8.13, -0.1], "O30": [12.27, 10.14, 4.95], "O32": [7.75, 4.83, 6.47], "O34": [3.11, 10.77, 8.57], "O35": [7.64, 9.08, 3.61], "O36": [0.93, 5.73, 12.13], "O37": [2.52, 5.43, 2.99], "O38": [11.37, 3.33, 1.03], "O39": [3.06, 8.69, 5.49], "O41": [0.99, 10.16, 9.87], "O42": [4.92, 10.35, 6.86], "O43": [5.72, 8.7, 5.07], "O44": [8.84, 5.04, 0.84], "O45": [7.76, 8.29, 7.8], "O46": [4.85, 9.33, 2.69], "O47": [9.02, 7.26, 5.68], "O48": [10.45, 5.03, 6.2], "O49": [5.16, 3.91, 5.65], "O50": [4.28, 1.0, 6.35], "O51": [7.29, 5.74, 9.61], "O52": [8.8, 10.65, -0.13], "O53": [2.88, 1.45, 8.52], "O54": [5.97, 1.79, 3.76], "O55": [4.27, 5.54, 9.21], "O56": [1.6, 9.98, 1.25], "O57": [2.52, 7.33, 10.51], "O58": [3.8, 5.12, 0.55], "O59": [2.85, 0.17, 11.16], "O60": [1.78, 7.85, 3.29], "O61": [6.95, 11.43, 4.57], "O62": [8.59, 1.82, 4.28], "O63": [9.61, 8.99, 9.27], "O64": [9.63, 0.64, 1.86], "O66": [2.67, 7.09, 7.74], "O67": [8.22, 7.51, 0.49], "O68": [11.48, 9.6, 2.64], "Te69": [5.91, 5.1, 6.82], "Te70": [9.79, 6.53, 1.43], "Te71": [10.48, 0.84, 3.5], "Te72": [7.75, 9.32, 9.61], "Te73": [1.18, 8.22, 7.46], "Te74": [10.93, 8.88, 4.62], "Te75": [3.94, 7.37, 9.33], "Te76": [2.72, 1.48, 1.4], "Te77": [12.23, 4.98, 6.49], "Te78": [7.93, 11.41, 1.33], "Te79": [4.33, 10.0, 5.09], "Te81": [2.77, 6.55, 1.41], "Te82": [6.21, 7.73, 3.37], "Te83": [6.61, 6.09, 11.32], "Te84": [2.97, 2.37, 5.88], "Te85": [0.31, 3.76, 2.96], "Te87": [1.28, 10.13, 3.23], "Te88": [7.13, 1.47, 5.32], "Te89": [11.59, 1.52, 6.55], "Te90": [3.14, 3.96, 10.24], "Te91": [8.65, 5.65, 4.81], "Te93": [7.92, 9.93, 5.31], "Te94": [7.84, 3.68, 9.1], "Te95": [9.56, 7.66, 7.7], "Te96": [11.96, 10.13, -0.12], "Te97": [2.72, 6.77, 4.5], "Te98": [9.06, 12.24, 8.25], "Te100": [4.46, 10.2, 1.06], "Te101": [11.25, 2.89, 10.47], "Ti102": [12.27, 6.43, 10.11]}}, {"charge": "0", "unpaired_electrons": 0, "lowest_of_the_charges_tried_at_fermi_levels": "above 0.99 eV and below 2.71 eV", "formation_energy_in_r2scan_ev": -6.75, "bonds_of_the_added_Ti": "O at 1.66, O at 1.96, O at 1.98, O at 1.99, O at 2.02, O at 2.44 Å", "unpaired_electrons_tried_in_either_method": [0], "starts": {"HSE06": 1, "r²SCAN": 17}, "largest_force_ev_per_angstrom": 0.04, "relaxed_positions_of_atoms_that_moved_over_0.15_angstrom": {"O1": [1.55, 4.78, 9.67], "O2": [6.67, 3.76, 2.06], "O3": [1.97, 2.69, 11.38], "O4": [10.81, 5.69, 10.14], "O5": [1.7, 1.09, 5.79], "O6": [6.83, 6.29, 4.62], "O7": [7.51, 10.88, 8.63], "O8": [3.4, 2.37, 4.06], "O11": [8.85, 6.78, 3.01], "O13": [4.45, 6.82, 3.74], "O14": [12.22, 0.41, 2.9], "O15": [8.62, 11.87, 6.39], "O16": [11.0, 5.37, 2.84], "O17": [0.5, 2.88, 7.44], "O18": [10.14, 1.86, 7.69], "O19": [0.02, 0.93, -0.32], "O20": [0.91, 4.22, 5.0], "O21": [10.46, 9.07, 6.67], "O22": [5.61, 7.66, -0.39], "O23": [9.61, 10.29, 4.46], "O24": [7.57, 1.74, 8.55], "O25": [0.63, 7.28, 5.95], "O26": [10.93, 2.71, 3.6], "O27": [9.37, 2.41, 10.46], "O28": [6.17, 3.74, 8.17], "O29": [0.16, 8.23, -0.11], "O30": [12.27, 10.18, 4.95], "O32": [7.81, 4.89, 6.5], "O35": [7.62, 9.06, 3.58], "O36": [0.9, 5.78, 12.14], "O37": [2.5, 5.42, 2.99], "O38": [11.28, 3.34, 1.08], "O39": [3.07, 8.67, 5.52], "O41": [1.1, 10.24, 9.87], "O42": [4.95, 10.34, 6.82], "O43": [5.71, 8.67, 5.04], "O44": [8.85, 5.03, 0.81], "O45": [7.8, 8.27, 7.78], "O46": [4.84, 9.28, 2.66], "O47": [9.08, 7.27, 5.64], "O48": [10.46, 5.0, 6.25], "O49": [5.31, 3.85, 5.62], "O50": [4.47, 0.95, 6.16], "O51": [7.31, 5.74, 9.59], "O52": [8.8, 10.65, -0.14], "O53": [3.21, 1.69, 8.15], "O54": [5.97, 1.79, 3.71], "O55": [4.27, 5.5, 9.23], "O56": [1.6, 10.14, 1.25], "O57": [2.56, 7.35, 10.51], "O58": [3.75, 5.11, 0.57], "O60": [1.8, 7.85, 3.29], "O61": [6.97, 11.42, 4.51], "O62": [8.55, 1.85, 4.24], "O63": [9.63, 8.98, 9.26], "O64": [9.61, 0.64, 1.88], "O66": [2.69, 7.05, 7.73], "O67": [8.23, 7.51, 0.49], "O68": [11.49, 9.63, 2.62], "Te69": [5.96, 5.08, 6.81], "Te70": [9.8, 6.52, 1.42], "Te71": [10.4, 0.86, 3.55], "Te72": [7.77, 9.31, 9.58], "Te73": [1.25, 8.23, 7.46], "Te74": [10.96, 8.87, 4.62], "Te75": [3.98, 7.33, 9.32], "Te77": [12.25, 4.93, 6.5], "Te78": [7.92, 11.39, 1.32], "Te79": [4.32, 9.97, 5.08], "Te81": [2.75, 6.56, 1.43], "Te82": [6.19, 7.71, 3.35], "Te83": [6.64, 6.07, 11.3], "Te84": [3.09, 2.33, 5.98], "Te85": [0.28, 3.74, 2.99], "Te86": [4.99, 3.3, 3.16], "Te87": [1.26, 10.22, 3.24], "Te88": [7.09, 1.46, 5.28], "Te89": [11.68, 1.47, 6.51], "Te90": [3.09, 3.94, 10.27], "Te91": [8.67, 5.65, 4.79], "Te93": [7.92, 9.92, 5.27], "Te94": [7.88, 3.65, 9.1], "Te95": [9.6, 7.66, 7.69], "Te96": [12.0, 10.23, -0.15], "Te97": [2.7, 6.75, 4.5], "Te98": [9.11, 12.22, 8.19], "Te100": [4.44, 10.21, 1.06], "Te101": [11.22, 2.75, 10.56], "Ti102": [12.27, 6.49, 10.1]}}, {"charge": "−1", "unpaired_electrons": 1, "carriers": "some trapped elsewhere in the film", "formation_energy_in_r2scan_ev": -4.21, "correction_included_in_hse06_ev": 0.15, "bonds_of_the_added_Ti": "O at 1.67, O at 1.96, O at 1.98, O at 1.99, O at 2.02, O at 2.46 Å", "atoms_with_most_spin": [{"atom": "Te79", "spin": 0.62, "from_the_added_atom_angstrom": 7.4, "bonds": "O at 1.89, O at 1.91, O at 2.47 Å"}, {"atom": "O43", "spin": 0.1, "from_the_added_atom_angstrom": 8.1, "bonds": "Te at 1.90, Te at 2.19, Te at 2.47 Å"}], "other_minima": [{"uncorrected_energy_over_this_in_hse06_ev": 0.2, "unpaired_electrons": 1}], "unpaired_electrons_tried_in_either_method": [1], "starts": {"HSE06": 2, "r²SCAN": 19}, "largest_force_ev_per_angstrom": 0.026, "relaxed_positions_of_atoms_that_moved_over_0.15_angstrom": {"O1": [1.55, 4.77, 9.78], "O2": [6.67, 3.74, 2.0], "O3": [1.97, 2.65, 11.46], "O4": [10.8, 5.7, 10.26], "O5": [1.69, 1.17, 5.8], "O6": [6.87, 5.97, 4.65], "O7": [7.47, 10.95, 8.7], "O8": [3.44, 2.34, 4.08], "O11": [8.86, 6.74, 3.08], "O13": [4.45, 6.79, 3.81], "O14": [12.16, 0.41, 2.96], "O15": [8.6, 11.95, 6.42], "O16": [11.02, 5.35, 2.87], "O17": [0.54, 2.91, 7.53], "O18": [10.17, 1.92, 7.75], "O19": [0.02, 0.9, -0.32], "O20": [0.9, 4.19, 5.06], "O21": [10.53, 9.03, 6.69], "O22": [5.62, 7.7, -0.31], "O23": [9.56, 10.24, 4.45], "O24": [7.53, 1.85, 8.51], "O25": [0.69, 7.16, 6.01], "O26": [10.9, 2.71, 3.68], "O27": [9.36, 2.38, 10.5], "O28": [6.15, 3.91, 8.11], "O29": [0.14, 8.25, -0.1], "O30": [12.26, 10.17, 4.96], "O32": [7.94, 4.87, 6.59], "O35": [7.61, 9.13, 3.36], "O36": [0.88, 5.81, 12.23], "O37": [2.48, 5.38, 3.08], "O38": [11.29, 3.27, 1.15], "O39": [3.14, 8.54, 5.69], "O41": [1.1, 10.24, 9.86], "O42": [5.04, 10.38, 6.83], "O43": [5.89, 8.62, 5.0], "O44": [8.87, 5.04, 0.84], "O45": [7.79, 8.35, 7.77], "O46": [4.89, 9.12, 2.48], "O47": [9.01, 7.28, 5.65], "O48": [10.56, 5.13, 6.41], "O49": [5.42, 3.76, 5.53], "O50": [4.47, 0.95, 6.19], "O51": [7.32, 5.82, 9.63], "O52": [8.8, 10.62, -0.07], "O53": [3.23, 1.7, 8.19], "O54": [6.04, 1.77, 3.68], "O55": [4.27, 5.48, 9.41], "O56": [1.54, 10.19, 1.25], "O57": [2.56, 7.38, 10.59], "O58": [3.73, 5.07, 0.69], "O60": [1.85, 7.83, 3.4], "O61": [6.96, 11.42, 4.47], "O62": [8.57, 1.89, 4.34], "O63": [9.63, 9.02, 9.26], "O64": [9.53, 0.65, 1.98], "O66": [2.68, 6.98, 7.85], "O67": [8.23, 7.52, 0.57], "O68": [11.48, 9.59, 2.64], "Te70": [9.8, 6.52, 1.47], "Te71": [10.31, 0.88, 3.65], "Te72": [7.77, 9.35, 9.59], "Te73": [1.25, 8.16, 7.5], "Te74": [10.91, 8.9, 4.62], "Te75": [3.97, 7.31, 9.4], "Te77": [12.35, 4.98, 6.58], "Te78": [7.85, 11.43, 1.31], "Te79": [3.99, 10.16, 5.25], "Te81": [2.74, 6.53, 1.56], "Te82": [6.11, 7.77, 3.31], "Te83": [6.64, 6.09, 11.35], "Te84": [3.12, 2.35, 5.98], "Te85": [0.28, 3.7, 3.06], "Te87": [1.21, 10.25, 3.25], "Te88": [7.08, 1.41, 5.33], "Te89": [11.69, 1.53, 6.56], "Te90": [3.1, 3.94, 10.36], "Te91": [8.77, 5.6, 4.83], "Te93": [7.73, 9.78, 5.14], "Te94": [7.8, 3.79, 9.03], "Te95": [9.58, 7.68, 7.68], "Te96": [11.97, 10.26, -0.18], "Te97": [2.73, 6.73, 4.62], "Te98": [9.07, 12.32, 8.2], "Te101": [11.21, 2.72, 10.61], "Ti102": [12.27, 6.49, 10.19]}}, {"charge": "−2", "unpaired_electrons": 0, "carriers": "some trapped elsewhere in the film", "lowest_of_the_charges_tried_at_fermi_levels": "above 2.71 eV", "formation_energy_in_r2scan_ev": -2.32, "correction_included_in_hse06_ev": 0.49, "bonds_of_the_added_Ti": "O at 1.67, O at 1.95, O at 1.97, O at 2.00, O at 2.00, O at 2.53 Å", "trapped_pairs": [{"what": "a pair of electrons", "mainly_on": [{"atom": "Te77", "share": 0.61, "from_the_added_atom_angstrom": 4.3, "bonds": "O at 1.96, O at 2.02, O at 2.31 Å"}]}], "other_minima": [{"uncorrected_energy_over_this_in_hse06_ev": 0.07, "unpaired_electrons": 0}, {"uncorrected_energy_over_this_in_hse06_ev": 0.68, "unpaired_electrons": 0, "carriers": "on or beside the defect"}], "unpaired_electrons_tried_in_either_method": [0, 2], "starts": {"HSE06": 3, "r²SCAN": 24}, "largest_force_ev_per_angstrom": 0.03, "relaxed_positions_of_atoms_that_moved_over_0.15_angstrom": {"O1": [1.52, 4.81, 9.72], "O2": [6.69, 3.72, 2.04], "O3": [1.95, 2.69, 11.4], "O4": [10.73, 5.72, 10.16], "O5": [1.98, 0.79, 5.71], "O6": [6.74, 6.33, 4.55], "O7": [7.44, 10.89, 8.7], "O8": [3.43, 2.45, 4.12], "O9": [0.8, 11.42, 7.68], "O10": [3.95, 11.72, 2.24], "O11": [9.05, 6.96, 3.05], "O13": [4.26, 6.78, 3.85], "O14": [12.2, 0.5, 2.97], "O15": [8.66, 11.85, 6.39], "O16": [10.98, 5.32, 2.77], "O17": [0.89, 2.51, 7.38], "O18": [10.41, 1.62, 7.74], "O19": [0.01, 0.9, -0.33], "O20": [0.72, 4.09, 4.96], "O21": [10.38, 9.11, 6.7], "O22": [5.62, 7.64, -0.33], "O23": [9.5, 10.15, 4.39], "O24": [7.69, 1.82, 8.43], "O26": [10.77, 2.7, 3.53], "O27": [9.38, 2.41, 10.39], "O28": [6.27, 3.83, 8.12], "O29": [0.18, 8.19, 0.02], "O30": [12.05, 10.3, 4.8], "O33": [4.35, 2.46, 1.59], "O34": [3.38, 10.81, 8.79], "O35": [7.39, 9.05, 3.47], "O36": [0.84, 5.72, 12.14], "O37": [2.35, 5.4, 3.07], "O38": [11.27, 3.32, 1.04], "O39": [2.94, 8.75, 5.43], "O40": [6.14, 10.66, 0.67], "O41": [1.12, 10.15, 9.97], "O42": [4.8, 10.32, 6.79], "O43": [5.56, 8.68, 5.03], "O44": [8.83, 5.05, 0.92], "O45": [7.62, 8.28, 7.82], "O46": [4.57, 9.26, 2.71], "O47": [8.71, 7.59, 5.58], "O48": [10.53, 6.04, 5.56], "O49": [5.64, 3.82, 5.51], "O50": [4.69, 1.01, 6.22], "O51": [7.35, 5.75, 9.66], "O52": [8.76, 10.59, -0.08], "O53": [3.23, 1.47, 8.13], "O54": [5.94, 1.78, 3.7], "O55": [4.25, 5.48, 9.3], "O56": [1.72, 10.29, 1.25], "O57": [2.58, 7.39, 10.55], "O58": [3.7, 5.12, 0.63], "O61": [6.92, 11.41, 4.48], "O62": [8.48, 1.76, 4.11], "O63": [9.53, 8.92, 9.23], "O64": [9.59, 0.58, 1.9], "O66": [2.7, 7.12, 7.77], "O67": [8.25, 7.52, 0.54], "Te69": [6.09, 5.14, 6.71], "Te70": [9.89, 6.51, 1.41], "Te71": [10.3, 0.85, 3.6], "Te72": [7.69, 9.32, 9.65], "Te73": [1.27, 8.32, 7.67], "Te74": [10.93, 8.78, 4.83], "Te75": [4.02, 7.32, 9.4], "Te76": [2.73, 1.49, 1.49], "Te77": [11.53, 4.49, 6.37], "Te78": [7.9, 11.37, 1.38], "Te79": [4.21, 10.03, 4.98], "Te80": [1.61, 0.04, 9.6], "Te81": [2.64, 6.52, 1.51], "Te82": [5.97, 7.67, 3.37], "Te83": [6.68, 6.07, 11.38], "Te84": [3.14, 2.21, 6.08], "Te85": [0.25, 3.67, 3.05], "Te86": [4.99, 3.33, 3.22], "Te87": [1.19, 10.3, 3.22], "Te88": [7.04, 1.43, 5.25], "Te89": [11.93, 1.21, 6.5], "Te90": [3.05, 3.97, 10.31], "Te91": [8.78, 5.82, 4.7], "Te92": [4.57, 0.12, 8.1], "Te93": [7.82, 9.82, 5.17], "Te94": [7.95, 3.68, 9.1], "Te95": [9.4, 7.67, 7.62], "Te96": [11.98, 10.19, 0.05], "Te97": [2.5, 6.8, 4.59], "Te98": [9.16, 12.21, 8.15], "Te99": [8.11, 2.95, 1.08], "Te100": [4.33, 10.29, 1.09], "Te101": [11.25, 2.7, 10.53], "Ti102": [12.21, 6.49, 10.11]}}]}